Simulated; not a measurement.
{"formula": "Ti2CoGa2", "space_group": "I4_1/amd", "property": "optical response and colour of a metal", "method": {"name": "r²SCAN", "program": "dft", "known_error": "In our tests on 21 metals, its reflectance near 633 nm missed the measured one by 4 percentage points in the median, but by 19 to 28 in copper, TiN and AuAl₂, and in an earlier test by 38 in VN."}, "notes": ["The spectrum is that of independent particles, without local fields or spin–orbit coupling. The free electrons' damping isn't calculated, but taken as 0.1 eV. The transitions between bands are smeared by 0.1 eV, and their lifetimes, which would smooth peaks and dips, are left out.", "A reflectance is a flat surface's at normal incidence, and the colour is that of its mirror reflection in daylight. They and ε are means over polarisations. The film is free-standing and has that mean ε, and the sunlight is AM1.5G. The sphere is far smaller than the wavelength, and a value for a range is a mean over photon energy.", "These are the figures of the magnetic order that is given, and can change much with that order. The plasma energy and colour can be far off if the moments are false.", "The lowest plasmon is taken as the first energy at which ε₁ rises through zero with an ε₂ under 2, or under 5 if that zero is sharp. The strongest peak of energy loss can lie far higher. Over 8 eV ε₁ often grazes zero, so the plasmon can be many eV wide, and another zero could have counted. Its energy hasn't been tested against measurement.", "The remaining notes are on the crystal's structure and ground state.", "r²SCAN puts the magnetic metals Cr, Fe and Co too low in energy beside many of their compounds, so one that has been made can seem unstable, most of all where that element is among its competing phases."], "caution": "The crystal's structure or ground state is in some doubt; see the notes after the results.", "values": {"unscreened_plasma_energy_of_free_electrons_eV": 2.37, "least_unscreened_plasma_energy_over_polarisations_eV": 1.72, "polarisation_of_plasmon_and_onset": "across c", "lowest_plasmon_eV": 15.6, "interband_onset_eV": null, "reflectance_percent": {"450 nm": 54, "550 nm": 53, "633 nm": 56, "650 nm": 56}, "permittivity_at_633_nm": {"ε1": 5.1, "ε2": 26}, "interband_ε2": {"0.5 eV": 31, "0.75 eV": 16, "1 eV": 17, "1.25 eV": 28, "1.5 eV": 30, "2 eV": 25, "3 eV": 19, "5 eV": 8.9}, "colour_CIELAB": {"L*": 78, "a*": 2, "b*": 1, "C*": 2}, "sunlight_absorbed_by_an_opaque_piece_percent": 46, "daylight_through_a_10_nm_film_percent": 19, "width_of_hyperbolic_range_eV": 0.0, "absorption_of_a_small_sphere_in_water_um2_per_um3": {"400 to 700 nm": 11, "700 to 1350 nm": 3.0}, "mean_interband_ε2_from_800_to_2500_nm": 23}, "structure": {"origin_choice": 2, "cell": {"a": 4.09, "c": 18.023}, "sites": [["Ti", "8e", 0, 0.25, 0.0537], ["Co", "4a", 0, 0.75, 0.125], ["Ga", "8e", 0, 0.25, 0.2021]], "relaxed_in": "r²SCAN", "starting_structure": "a calculated one from the Alexandria database"}, "ground_state": {"method": "r²SCAN", "program": "dft", "energy_above_hull_meV_per_atom": 65, "magnetic_order": "ferromagnetic"}, "notes_on_the_results": {"notes": ["The free electrons' plasma energy is 2.37 eV (2.6 across c and 1.7 along c). The plasmon is given for light polarised across c, where the crystal conducts best. That polarisation's ε₁ first rises through zero at 0.60 eV, but with an ε₂ of 27 that is too damped to count as a plasmon. The lowest zero that is sharp, or has little loss, is the plasmon at 15.60 eV.", "Up to 8 eV, the mean ε₂ of the transitions between bands has a local peak of 31 at 1.7 eV. For light polarised across c, the ε₂ of the transitions between bands is already over 1 at 0.3 eV, the lowest energy that is looked at, so no onset is given. A clear window, in which it stays under 1 just above the plasmon, is looked for only where the plasmon lies under 5 eV.", "At 633 nm, depending on the polarisation, it reflects 59% across c and 50% along c, a contrast of 9 points.", "The absorption of a small sphere of it in water has no strong, clear peak between 0.5 and 5 eV, but rises to 56 μm² per μm³ by 5 eV. The sphere's plasmon needs ε₁ near −3.5 and a small ε₂.", "From 3.93 eV to 4.60 eV, ε₁ is negative for one polarisation and positive for another, and that is the widest of several such stretches. But to count as hyperbolic it has to be larger in size than ε₂ in both, and no such range is 0.05 eV wide. Within that stretch it comes nearest at 4.32 eV, where ε is −0.71 + 9.4i across c and 0.77 + 11i along c.", "The remaining notes are on the crystal's structure and ground state.", "DFT often gives a metal weak moments that the real one lacks, so this one's may not be real."]}, "run_times": {"this_property": ["r²SCAN single point with independent-particle optics (10 atoms, 576 k-points, 147 bands, k·p interpolation between the k-points, spin-polarised): 3.1 min on 4 vCPUs (AMD EPYC)."]}}